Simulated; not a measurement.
{"material": "amorphous SiO₂/largely crystalline HfO₂ with an oxide layer of 75% V and 25% La", "family": "dipole layers between amorphous silica and largely crystalline hafnia", "design": {"dopant": "La", "codopant": "V", "share": 75}, "added_cations_1e14_per_cm2": {"La": 1.81, "V": 5.44}, "method": "Learned potentials made this structure. NEP89 quenched the two films, and PET-MAD relaxed them, and then, with every mass set to 25 u, melted the middle of the stack at 5000 K, held it at 3200 K for 4.5 ps, cooled it to 1400 K in 9 ps and then to 100 K, and relaxed it. r²SCAN at 500 eV (PAW, Γ point, dipole correction) then relaxed it for up to 12 steps, towards 0.12 eV/Å. Atoms tagged 0 stayed where the potentials put them, and those tagged 2 moved as one body. The undoped stacks' and crystalline oxides' values were calculated beforehand in the DFT code, with the same PAW files. A threshold shift is the vacuum step of a blank, which is the same stack with a layer of HfO₂, less this stack's.", "check_against_measurements": "This method missed its check: for six elements, differences between mean shifts were 0.32 V off, where 0.25 was allowed and predicting no change gives 0.44. That supports a large change's direction, and not its size. The other quantities are unchecked. No measured shift was compared for V.", "limits": "There is no silicon channel, gate metal or fixed charge, and the layer was put at the interface by hand. The potentials have no explicit long-range electrostatics. PET-MAD's energies favour large dipoles more than r²SCAN's do, so it probably exaggerates differences between layers. The slab's free faces can set its gap. The melt's height is fixed by an assumed volume for each oxide, which the added thickness mostly repeats.", "note": "This is one small glass. Its step scatters from glass to glass by 0.6 to 1.2 V, depending on the layer, so only the mean of many is a prediction. A state's shares are as the DFT code divides it among the atoms, and another division would give other shares.", "zero_of_the_shifts": "The blank only adds HfO₂ to HfO₂, which should shift nothing, yet its vacuum step lies 0.26 ± 0.05 V from that of the stack with no layer, for an unknown cause. So the zero of these shifts is unsure by about that much, and those from the blank were mostly more negative than the measured ones.", "threshold_shift_of_all_cells_V": {"mean": -0.343, "standard_error": 0.073, "cells": 127, "mean_from_the_stack_with_no_layer": -0.077}, "r2SCAN": {"vacuum_step_hafnia_less_silica_eV": -0.937, "slab_gap_eV": 1.872, "highest_filled_state_shares": {"Si": 0.0, "O": 0.94, "Hf": 0.05, "V": 0.01, "La": 0.0}, "lowest_empty_state_shares": {"Si": 0.01, "O": 0.25, "Hf": 0.01, "V": 0.72, "La": 0.01}, "threshold_shift_V": -0.928, "largest_force_left_eV_per_angstrom": 0.077, "dopants": {"La": {"effective_coordination_number": 4.64, "oxygen_bond_angstrom": 2.387, "share_of_its_oxygens_on_Si": 0.5, "share_of_its_oxygens_on_Hf": 0.2}, "V": {"effective_coordination_number": 3.72, "oxygen_bond_angstrom": 1.716, "share_of_its_oxygens_on_Si": 0.23, "share_of_its_oxygens_on_Hf": 0.55}}, "Si_O_Si_bridges": 43, "oxygens_on_one_Si": 11, "O_O_bonds": 0}, "structure_from_the_learned_potentials": {"cell_angstrom": [10.5, 10.5, 30.0], "elements": "Si O O O O Si O Si O O O O O O O O Si O O O O Si Si O Si Si Si Si O O O O O O O O O Si O O O Si Si O O O Si O Si Si Si Si O O Si O O O O O O O Si Si O O Si Si O Si O O O O O O O Hf O O O O O O Hf Hf Hf Hf Hf Hf Hf O O Hf Hf Hf Hf Hf Hf Hf Hf Hf Hf O O O O O Hf O O O Hf O O Hf O O O O O O O O O O O O O Hf O O Hf O O O O O Hf O O O O O V O O O O O O O O O V V O V O O La V V La O O O O O O", "tags": "00000110011001011111111110001000100000011011111001110100100101001111111022111212111212111222212111111221221221112122111222122212221122221112211211111111111111111111111111", "positions_angstrom": [[9.438, 1.567, 7.476], [3.667, 6.087, 7.635], [10.252, 8.343, 5.855], [7.912, 2.169, 7.628], [0.241, 3.894, 8.757], [3.117, 3.531, 13.97], [4.464, 6.59, 12.394], [0.986, 3.529, 7.383], [6.335, 0.138, 7.39], [6.854, 5.88, 11.535], [7.984, 9.565, 12.837], [3.45, 8.221, 9.158], [4.907, 9.695, 5.498], [5.421, 10.444, 13.24], [9.073, 8.654, 8.354], [4.406, 1.508, 11.427], [0.943, 3.439, 11.958], [10.066, 10.485, 11.21], [0.454, 4.807, 11.135], [6.786, 0.525, 11.105], [1.692, 8.574, 14.592], [5.665, 6.904, 11.28], [4.523, 6.291, 14.04], [2.402, 3.885, 12.548], [9.915, 4.816, 9.809], [6.342, 1.71, 7.745], [2.511, 9.424, 8.568], [1.383, 8.343, 6.059], [10.125, 2.623, 16.323], [2.467, 2.821, 7.506], [5.47, 8.047, 7.439], [5.261, 2.635, 6.929], [8.74, 1.373, 14.39], [9.355, 0.16, 6.695], [1.267, 4.969, 6.709], [10.402, 2.577, 6.62], [9.43, 6.233, 9.095], [3.481, 10.419, 5.91], [10.253, 1.352, 8.87], [1.796, 10.364, 9.703], [5.229, 6.586, 9.748], [2.72, 5.62, 6.389], [9.297, 9.208, 11.928], [8.574, 4.149, 10.432], [5.856, 2.034, 9.256], [5.95, 8.486, 11.506], [4.09, 0.816, 12.863], [7.583, 8.795, 6.11], [6.082, 9.27, 6.575], [5.912, 1.87, 10.842], [6.532, 9.847, 12.19], [9.674, 7.762, 9.566], [2.229, 6.995, 5.625], [1.072, 2.138, 10.982], [9.071, 9.065, 6.766], [2.196, 9.582, 5.34], [7.358, 4.212, 15.902], [1.453, 8.596, 7.665], [3.56, 4.339, 5.722], [8.687, 8.243, 10.767], [3.37, 10.364, 7.55], [0.676, 7.83, 10.163], [4.518, 7.212, 8.447], [3.714, 2.834, 6.409], [7.768, 8.837, 15.964], [8.303, 4.611, 13.135], [2.076, 10.129, 14.497], [7.585, 4.421, 11.728], [4.414, 4.513, 14.182], [0.529, 0.816, 10.19], [9.669, 5.918, 19.538], [3.457, 1.497, 5.479], [0.298, 9.819, 22.634], [3.803, 2.045, 22.842], [9.095, 3.548, 21.083], [3.994, 8.764, 19.024], [5.543, 0.629, 20.874], [7.301, 0.573, 24.222], [5.371, 3.568, 20.885], [7.297, 9.819, 22.635], [5.406, 10.258, 16.645], [2.898, 3.774, 18.639], [1.979, 3.293, 20.987], [5.549, 6.98, 24.653], [7.228, 4.143, 20.504], [3.801, 0.572, 24.221], [7.243, 10.185, 20.577], [5.842, 7.424, 19.195], [1.298, 3.916, 17.012], [2.049, 8.41, 23.118], [9.05, 3.164, 23.138], [9.048, 4.538, 24.607], [2.051, 1.723, 24.658], [9.127, 2.001, 18.361], [5.55, 8.41, 23.118], [0.429, 9.655, 20.387], [1.914, 1.929, 19.317], [3.9, 1.33, 16.905], [2.396, 7.47, 19.056], [3.604, 4.576, 20.328], [3.921, 10.108, 20.522], [7.299, 5.83, 24.232], [3.799, 5.83, 24.232], [5.992, 6.074, 14.731], [9.049, 6.979, 24.653], [5.548, 9.784, 24.585], [1.855, 5.944, 17.069], [2.047, 4.538, 24.607], [5.551, 3.162, 23.139], [0.302, 6.517, 14.998], [8.112, 0.738, 17.129], [2.074, 0.512, 20.729], [0.299, 5.829, 24.231], [7.774, 6.6, 17.559], [3.798, 4.57, 22.653], [0.3, 0.573, 24.221], [9.055, 9.086, 20.945], [2.841, 8.067, 16.84], [6.918, 5.969, 20.043], [0.298, 4.571, 22.651], [5.549, 4.538, 24.606], [7.3, 4.572, 22.652], [0.106, 0.817, 19.14], [0.3, 2.048, 22.842], [9.052, 9.782, 24.586], [2.048, 6.979, 24.651], [7.059, 9.2, 18.722], [3.8, 7.293, 22.836], [0.299, 7.293, 22.834], [9.05, 8.409, 23.118], [5.005, 2.752, 16.217], [7.991, 1.368, 19.821], [2.052, 3.162, 23.138], [9.051, 1.722, 24.66], [7.299, 7.293, 22.835], [7.302, 2.048, 22.844], [2.801, 10.27, 12.981], [3.218, 10.369, 15.626], [0.301, 4.605, 20.564], [5.552, 1.722, 24.66], [2.051, 9.785, 24.586], [1.865, 5.843, 20.278], [5.716, 8.524, 20.928], [3.795, 9.818, 22.633], [5.699, 4.384, 15.881], [3.695, 2.0, 13.901], [4.222, 6.266, 19.51], [9.879, 5.085, 16.906], [8.027, 3.824, 18.592], [0.846, 0.641, 14.608], [5.271, 5.149, 17.216], [2.154, 8.496, 20.949], [0.058, 3.025, 13.249], [10.321, 8.37, 12.818], [8.779, 5.441, 18.136], [4.37, 8.655, 16.234], [6.484, 3.194, 11.591], [7.141, 9.849, 17.04], [2.816, 6.27, 14.331], [4.49, 7.988, 14.67], [8.346, 6.084, 14.872], [10.154, 1.981, 14.662], [1.771, 6.948, 15.559], [1.738, 7.628, 12.101], [2.105, 3.677, 15.205], [0.75, 8.499, 18.819], [2.005, 1.932, 17.216], [0.294, 3.374, 18.862], [5.437, 7.744, 17.105], [3.76, 1.033, 18.869]]}, "structure_after_r2SCAN": {"cell_angstrom": [10.5, 10.5, 30.0], "elements": "Si O O O O Si O Si O O O O O O O O Si O O O O Si Si O Si Si Si Si O O O O O O O O O Si O O O Si Si O O O Si O Si Si Si Si O O Si O O O O O O O Si Si O O Si Si O Si O O O O O O O Hf O O O O O O Hf Hf Hf Hf Hf Hf Hf O O Hf Hf Hf Hf Hf Hf Hf Hf Hf Hf O O O O O Hf O O O Hf O O Hf O O O O O O O O O O O O O Hf O O Hf O O O O O Hf O O O O O V O O O O O O O O O V V O V O O La V V La O O O O O O", "tags": "00000110011001011111111110001000100000011011111001110100100101001111111022111212111212111222212111111221221221112122111222122212221122221112211211111111111111111111111111", "positions_angstrom": [[9.438, 1.567, 7.476], [3.667, 6.087, 7.635], [10.252, 8.343, 5.855], [7.912, 2.169, 7.628], [0.241, 3.894, 8.757], [3.285, 3.456, 13.793], [4.552, 6.449, 12.228], [0.986, 3.529, 7.383], [6.335, 0.138, 7.39], [6.954, 5.826, 11.421], [8.034, 9.548, 12.804], [3.45, 8.221, 9.158], [4.907, 9.695, 5.498], [5.505, 10.399, 13.146], [9.073, 8.654, 8.354], [4.485, 1.484, 11.352], [1.043, 3.419, 11.877], [10.132, 10.451, 11.231], [0.515, 4.827, 11.113], [6.853, 0.469, 11.007], [1.858, 8.382, 14.38], [5.761, 6.846, 11.182], [4.722, 6.156, 13.855], [2.537, 3.853, 12.388], [9.934, 4.822, 9.789], [6.342, 1.71, 7.745], [2.511, 9.424, 8.568], [1.383, 8.343, 6.059], [10.336, 2.421, 16.134], [2.467, 2.821, 7.506], [5.47, 8.047, 7.439], [5.261, 2.635, 6.929], [8.874, 1.285, 14.19], [9.355, 0.16, 6.695], [1.267, 4.969, 6.709], [10.402, 2.577, 6.62], [9.43, 6.233, 9.095], [3.481, 10.419, 5.91], [10.253, 1.352, 8.87], [1.803, 10.37, 9.673], [5.302, 6.548, 9.663], [2.72, 5.62, 6.389], [9.354, 9.165, 11.927], [8.642, 4.074, 10.386], [5.89, 2.069, 9.246], [6.034, 8.421, 11.442], [4.164, 0.729, 12.746], [7.583, 8.795, 6.11], [6.082, 9.27, 6.575], [5.999, 1.842, 10.815], [6.609, 9.795, 12.104], [9.69, 7.761, 9.553], [2.229, 6.995, 5.625], [1.121, 2.134, 10.902], [9.071, 9.065, 6.766], [2.196, 9.582, 5.34], [7.606, 4.111, 15.695], [1.453, 8.596, 7.665], [3.56, 4.339, 5.722], [8.711, 8.245, 10.747], [3.37, 10.364, 7.55], [0.69, 7.792, 10.15], [4.518, 7.212, 8.447], [3.714, 2.834, 6.409], [8.039, 8.55, 15.62], [8.474, 4.636, 13.026], [2.218, 9.945, 14.301], [7.674, 4.377, 11.683], [4.631, 4.368, 13.958], [0.544, 0.795, 10.174], [9.905, 5.606, 19.336], [3.457, 1.497, 5.479], [0.599, 9.43, 22.294], [4.103, 1.656, 22.502], [9.401, 3.149, 20.748], [4.306, 8.417, 18.696], [5.829, 0.244, 20.554], [7.602, 0.184, 23.883], [5.648, 3.18, 20.548], [7.597, 9.43, 22.296], [5.689, 10.094, 16.314], [3.184, 3.479, 18.324], [2.281, 2.937, 20.66], [5.849, 6.59, 24.314], [7.516, 3.702, 20.182], [4.101, 0.182, 23.882], [7.525, 9.801, 20.245], [6.164, 7.018, 18.788], [1.544, 3.704, 16.831], [2.35, 8.021, 22.779], [9.35, 2.774, 22.798], [9.348, 4.148, 24.268], [2.351, 1.334, 24.318], [9.406, 1.672, 18.098], [5.85, 8.02, 22.778], [0.72, 9.302, 20.047], [2.188, 1.586, 19.008], [4.164, 1.167, 16.6], [2.697, 7.131, 18.752], [3.909, 4.245, 20.025], [4.206, 9.754, 20.181], [7.599, 5.44, 23.893], [4.099, 5.441, 23.892], [6.184, 5.949, 14.544], [9.349, 6.589, 24.314], [5.848, 9.395, 24.246], [2.082, 5.76, 16.939], [2.348, 4.148, 24.267], [5.851, 2.772, 22.799], [0.55, 6.302, 14.783], [8.424, 0.416, 16.82], [2.363, 0.154, 20.398], [0.599, 5.44, 23.892], [7.982, 6.407, 17.361], [4.098, 4.18, 22.313], [0.601, 0.184, 23.882], [9.349, 8.728, 20.595], [3.098, 7.872, 16.569], [7.221, 5.519, 19.656], [0.599, 4.182, 22.312], [5.85, 4.149, 24.267], [7.6, 4.182, 22.312], [0.384, 0.48, 18.831], [0.6, 1.659, 22.503], [9.353, 9.393, 24.247], [2.349, 6.59, 24.312], [7.334, 8.899, 18.353], [4.1, 6.904, 22.497], [0.599, 6.903, 22.495], [9.35, 8.019, 22.779], [5.282, 2.636, 16.006], [8.214, 1.044, 19.51], [2.352, 2.773, 22.798], [9.351, 1.332, 24.32], [7.6, 6.903, 22.496], [7.602, 1.658, 22.504], [2.897, 10.188, 12.795], [3.405, 10.18, 15.393], [0.592, 4.272, 20.27], [5.853, 1.333, 24.321], [2.351, 9.395, 24.247], [2.153, 5.488, 19.962], [6.081, 8.119, 20.555], [4.095, 9.429, 22.294], [5.959, 4.263, 15.679], [3.771, 1.896, 13.809], [4.522, 5.951, 19.264], [10.104, 4.906, 16.74], [8.326, 3.493, 18.269], [0.963, 0.438, 14.418], [5.56, 5.063, 17.025], [2.443, 8.137, 20.622], [0.207, 2.996, 13.185], [10.292, 8.217, 12.808], [8.971, 5.191, 17.95], [4.618, 8.518, 15.946], [6.596, 3.129, 11.607], [7.403, 9.573, 16.71], [3.062, 6.105, 14.26], [4.706, 7.886, 14.374], [8.564, 6.106, 14.778], [10.319, 1.815, 14.485], [1.986, 6.778, 15.437], [1.609, 7.198, 12.108], [2.28, 3.636, 15.015], [1.045, 8.168, 18.482], [2.258, 1.703, 16.897], [0.574, 3.042, 18.604], [5.72, 7.585, 16.736], [4.027, 0.717, 18.531]]}, "run_times": ["melt and quench of 2 cells with the learned potential PET-MAD, 64 runs (170 atoms): 3,049 to 9,246 s each on 4 vCPUs (AMD EPYC).", "r²SCAN relaxation, 128 runs (170 atoms): 120 to 1,245 s each on 16 vCPUs (AMD EPYC, Intel Xeon).", "HSE06 single point, 4 runs (170 atoms): 857 to 1,393 s each on 16 vCPUs (AMD EPYC, Intel Xeon)."]}